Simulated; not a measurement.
{"formula": "Ba3Au9Sn2", "space_group": "Immm", "property": "relaxed structure and formation energy", "method": {"name": "r²SCAN", "program": "our DFT code", "known_error": "On alloys and other crystals with few anions or none in our tests, it missed measured formation enthalpies by 0.05 eV per atom and volumes by 1.5% on average. Its competing phases and elements may have used any of our builds. Put on one zero, their energies agreed within 0.13 meV per atom in nine of ten, but about one magnetic run in fifty ended in another state."}, "notes": ["A learned potential took the relaxation's first steps, and DFT finished it. No distortion of lower symmetry was looked for, except any that an order of spins or orbitals brings, so the crystal may be unstable against one.", "The values with spin–orbit coupling rest on a further run, with no atom moved. All the others leave it out. In our tests on six compounds, our DFT code and VASP differed by 0.01 eV per atom on average in the coupling's effect on the formation energy.", "The hull is built from a list of measured and predicted phases of these elements, in the same method. Most of those were relaxed by a learned potential and then loosely by DFT, which in a few left the potential's cell as it was.", "In our tests the cohesive energies of 22 transition metals missed by 0.4 eV per atom on average, and a compound carries its elements' errors in proportion.", "The states at the Fermi level are averaged over about 0.1 eV.", "A label such as Ba1 counts that element's sites, in the structure's order.", "The formation energy is relative to bcc Ba, fcc Au and grey Sn.", "Our list of phases has no other structure of this formula, so none was compared.", "r²SCAN puts grey tin, the reference for Sn, about 0.1 eV per atom too far below white tin, the metal (against the real difference in Mehl et al., arXiv:2010.07168). So a metal's formation energy can be about 0.1 eV too high for each Sn atom, as our fit to measured intermetallics also finds, with a wide scatter. That changes its energy above the hull only where elemental Sn is a competing phase."], "structure": {"cell": {"a": 4.812, "b": 9.873, "c": 14.528}, "sites": [["Ba", "2a", 0, 0, 0], ["Ba", "4i", 0, 0, 0.2858], ["Au", "2d", 0.5, 0, 0.5], ["Au", "8l", 0, 0.2871, 0.1361], ["Au", "8l", 0, 0.3596, 0.3462], ["Sn", "4h", 0, 0.1813, 0.5]], "relaxed_in": "r²SCAN", "before_relaxation": {"source": "a calculated one from the Alexandria database", "space_group": "Immm", "cell": {"a": 4.861, "b": 10.002, "c": 14.647}, "sites": [["Ba", "2a", 0, 0, 0], ["Ba", "4i", 0, 0, 0.2859], ["Au", "2d", 0.5, 0, 0.5], ["Au", "8l", 0, 0.2871, 0.1359], ["Au", "8l", 0, 0.3597, 0.3462], ["Sn", "4h", 0, 0.1792, 0.5]]}}, "values": {"formation_energy_eV_per_atom": -0.555, "energy_above_hull_meV_per_atom": 57, "cohesive_energy_eV_per_atom": 3.66, "band_gap_eV": 0.0, "states_at_fermi_level_per_eV_per_atom": 0.32, "unenhanced_sommerfeld_coefficient_mJ_per_K2_per_mol_of_atoms": 0.75, "density_g_per_cm3": 11.65, "volume_Å3_per_atom": 24.65, "magnetic_order": "none", "formation_energy_with_spin_orbit_eV_per_atom": -0.544, "band_gap_with_spin_orbit_eV": 0.0, "states_at_fermi_level_with_spin_orbit_per_eV_per_atom": 0.33, "dimensions_of_bonding": 3, "is_polar": false, "nearest_neighbours_Å": {"Au–Au": 2.77, "Au–Sn": 2.84, "Ba–Au": 3.37}, "neighbours": {"Ba1": "12 Au (4 at 3.46 and 8 at 3.56 Å), 4 Sn at 3.96 Å and 2 Ba at 4.15 Å", "Ba2": "14 Au at 3.37 to 3.93 Å, 2 Sn at 3.59 Å and 1 Ba at 4.15 Å", "Au1": "4 Au at 2.89 Å and 4 Sn at 3.00 Å", "Au2": "4 Au (2 at 2.82, 1 at 2.89 and 1 at 3.13 Å), 2 Sn at 3.13 Å and 4 Ba (2 at 3.39, 1 at 3.46 and 1 at 3.57 Å)", "Au3": "4 Au (1 at 2.77, 2 at 2.82 and 1 at 3.13 Å), 1 Sn at 2.84 Å and 5 Ba (2 at 3.37, 2 at 3.56 and 1 at 3.66 Å)", "Sn": "8 Au (2 at 2.84, 2 at 3.00 and 4 at 3.13 Å), 1 Sn at 3.58 Å and 4 Ba (2 at 3.59 and 2 at 3.96 Å)"}, "lowest_mixture_of_other_formulas": [{"formula": "BaAu5", "space_group": "P6/mmm", "share_of_atoms": 0.429, "formation_energy_eV_per_atom": -0.486, "structure_is_from": "the Materials Project"}, {"formula": "BaAu2Sn2", "space_group": "P4/nmm", "share_of_atoms": 0.357, "formation_energy_eV_per_atom": -0.641}, {"formula": "BaAu2", "space_group": "P6/mmm", "share_of_atoms": 0.214, "formation_energy_eV_per_atom": -0.816, "structure_is_from": "the Materials Project"}], "energy_above_that_mixture_meV_per_atom": 57}, "notes_on_the_results": {"notes": ["The relaxed crystal is itself among the listed phases, one from Alexandria.", "No lower state came from starting with parallel spins."]}, "run_times": {"relaxation_and_ground_state": ["The learned potential PET-MAD, first guess at the structure, which DFT may not use (14 atoms): 26 s on 4 vCPUs (AMD EPYC).", "Our DFT code, r²SCAN single point, 2 runs (14 atoms): 24 s (96 k-points, light settings) and 38 s (45 k-points, spin-polarised) on 4 vCPUs (Intel Xeon).", "Our DFT code, r²SCAN single point, 3 runs (14 atoms): from 8 s to 28 s (both of those: 96 k-points, spin-polarised, light settings) on 16 vCPUs, summing to 49 s.", "Our DFT code, r²SCAN relaxation (14 atoms, 135 k-points, 4 steps): 24 s on 16 vCPUs (Intel Xeon).", "Our DFT code, r²SCAN single point with band energies (14 atoms, 135 k-points, bands at 148 k-points): 34 s on 16 vCPUs (Intel Xeon).", "Our DFT code, r²SCAN single point with density of states (14 atoms, 60 k-points, 480-point k-mesh for the density of states): 37 s on 16 vCPUs (Intel Xeon).", "Our DFT code, r²SCAN+SOC single point with density of states (14 atoms, 60 k-points, 480-point k-mesh for the density of states): 89 s on 16 vCPUs (Intel Xeon).", "Together these used 68 vCPU-minutes."]}}